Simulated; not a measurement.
{"formula": "Ag2HgSiSe2S2", "space_group": "Fmm2", "property": "elastic stiffness", "method": {"name": "r²SCAN, from the stresses under strains of about 1% with the atoms relaxed, at 0 K", "program": "dft", "known_error": "In our tests of r²SCAN on semiconductors and insulators without moments, the bulk modulus was typically 6% from the measured one (167 crystals), and the shear modulus 4%, mostly too high (57)."}, "notes": ["The constants are the independent ones, in Voigt's notation, with x along a and y in the plane of a and b.", "The first three moduli are a polycrystal's, as Hill's means of Reuss's and Voigt's bounds, and they give the sound speeds and the Debye temperature. The hydrostatic bulk modulus is a single crystal's, in the limit of zero pressure. The minimum conductivity is Cahill's estimate of what vibrations alone would carry in the same solid fully disordered, at high temperature, and isn't the crystal's.", "An elastically stable crystal can still have unstable vibrations.", "The values leave out spin–orbit coupling.", "The remaining notes are on the crystal's structure and ground state.", "r²SCAN puts Cu's and Ag's filled d levels too high, so such a compound's gap is typically 0.6 to 1.1 eV too narrow, and can close."], "structure": {"cell": {"a": 8.013, "b": 8.198, "c": 11.757}, "sites": [["Ag", "8b", 0.25, 0.25, 0], ["Hg", "4a", 0, 0, 0.2456], ["Si", "4a", 0, 0, 0.7285], ["Se", "8c", 0, 0.2166, 0.8525], ["S", "8d", 0.2166, 0, 0.6229]], "relaxed_in": "r²SCAN", "starting_structure": "a calculated one from the Open Quantum Materials Database"}, "values": {"bulk_modulus_GPa": 55.7, "shear_modulus_GPa": 15.0, "young_modulus_GPa": 41.3, "poisson_ratio": 0.38, "elastically_stable": true, "elastic_constants_GPa": {"C11": 68.5, "C12": 35.8, "C13": 47.4, "C22": 98.1, "C23": 51.7, "C33": 71.8, "C44": 14.7, "C55": 21.4, "C66": 9.8}, "density_g_per_cm3": 5.73, "hydrostatic_bulk_modulus_GPa": 55.0, "bulk_modulus_bounds_GPa": [55.0, 56.5], "shear_modulus_bounds_GPa": [13.9, 16.1], "universal_anisotropy_index": 0.8, "bulk_over_shear_modulus": 3.72, "young_moduli_along_x_y_z_GPa": [37.2, 60.8, 29.9], "linear_compressibilities_along_x_y_z_per_TPa": [8.94, 4.35, 4.89], "longitudinal_sound_speed_km_per_s": 3.64, "transverse_sound_speed_km_per_s": 1.62, "mean_sound_speed_km_per_s": 1.83, "debye_temperature_K": 188, "minimum_lattice_thermal_conductivity_W_per_m_K": 0.46}, "ground_state": {"method": "r²SCAN", "program": "dft", "energy_above_hull_meV_per_atom": 41, "magnetic_order": "none"}, "run_times": {"this_property": ["r²SCAN relaxation in a fixed cell for the elastic constants, 7 runs (8 atoms, 12×12×12 k-mesh): from 81 s (3 steps) to 5.6 min (7 steps) on 16 vCPUs (AMD EPYC), summing to 29 min.", "r²SCAN single point for the elastic constants (8 atoms, 12×12×12 k-mesh): 25 s on 16 vCPUs (AMD EPYC).", "Together these used 7.8 vCPU-hours."]}}